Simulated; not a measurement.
{"formula": "Cr3B7O13Cl", "space_group": "F-43c", "property": "magnetic ordering temperature, exchange couplings and magnons", "method": {"name": "r²SCAN+U (U = 1 eV on Cr) fit to collinear orders' energies, with a classical Monte Carlo", "program": "The DFT code and UppASD 6.0.2", "known_error": "On oxides and fluorides with a U it was mostly too low, and came within a quarter of the measured ordering temperature for 7 of 9 in our first test but only 1 of 11 in a second, where it gave 0.1 to 2 times the measured one, and it was far too high for a ferromagnetic iodide."}, "notes": ["These values belong to the calculated collinear order, which may well not be the real one, and another order would have others.", "The couplings are from the energies of collinear orders, with the relaxed crystal held. 12 runs were made, in cells of up to 96 atoms. The k-meshes have 18 to 27 points.", "The model leaves out anisotropy, which can hold a collinear order against a small gain.", "The Curie–Weiss temperature is much rougher than an ordering temperature, and can have the wrong sign where couplings compete.", "A coupling's neighbours are the number of such pairs that an atom of its first site has, on average.", "With the same couplings, quantum spins S would have mean-field and Curie–Weiss temperatures (S + 1)/S times as large as these classical ones.", "With a U the couplings and magnons may still be too strong. Classical spins order too low, which can hide that in the temperature.", "The remaining notes are on the crystal's structure and ground state.", "In our tests on oxides, the gap in r²SCAN with a U missed measured ones by 0.5 eV on average, and was about as often too wide as too narrow.", "r²SCAN+U can choose the wrong magnetic order, or give one to a crystal that really has none."], "caution": "Some of these results are doubtful; see the notes after them.", "values": {"neel_temperature_K": null, "mean_field_temperature_K": null, "curie_weiss_temperature_K": -23, "model_keeps_the_order": false, "magnon_bandwidth_meV": null, "mean_spins_with_what_they_induce_μB": {"Cr": 4.0}, "chief_couplings": [{"pair": "Cr–Cr", "distance_Å": 4.28, "neighbours": 8, "spins": "half opposed", "J_meV": 0.46}, {"pair": "Cr–Cr", "distance_Å": 6.06, "neighbours": 2, "spins": "opposed", "J_meV": -5.15}, {"pair": "Cr–Cr", "distance_Å": 6.06, "neighbours": 4, "spins": "opposed", "J_meV": 0.17}, {"pair": "Cr–Cr", "distance_Å": 7.42, "neighbours": 16, "spins": "half opposed", "J_meV": 0.0}, {"pair": "Cr–Cr", "distance_Å": 8.57, "neighbours": 8, "spins": "parallel", "J_meV": 0.0}]}, "structure": {"cell": {"a": 12.114}, "sites": [["Cr", "24c", 0, 0.25, 0.25], ["B", "24d", 0.25, 0, 0], ["B", "32e", 0.08, 0.08, 0.08], ["O", "8a", 0, 0, 0], ["O", "96h", 0.0189, 0.0966, 0.1797], ["Cl", "8b", 0.25, 0.25, 0.25]], "relaxed_in": "r²SCAN+U (U = 1 eV on Cr)", "starting_structure": "a measured one from the Crystallography Open Database"}, "ground_state": {"method": "r²SCAN+U", "program": "dft", "energy_above_hull_meV_per_atom": 0, "magnetic_order": "antiferromagnetic"}, "notes_on_the_results": {"notes": ["They are fitted to E = −Σ J e·e over pairs of unit vectors, so a positive J favours parallel spins. There are 7 couplings, out to 8.6 Å, which take in those of longer bonds. Of the couplings, 1 is too small to tell from none, and taken as none. The fit misses the energies by 0.00 meV per spin, where those energies span 11 meV per spin. One of the orders lies 0.45 meV per spin below the calculated order.", "All of one atom's couplings add up to: Cr +9.64 meV. In such a sum each counts as positive where it favours this order. In the model, parallel spins lie 7.7 meV per spin above this order, with the structure held.", "Cooled in UppASD, the model ends in a spiral or canted state, 0.67 meV per spin below this order. That gain is 12.2% of the cooled state's energy. In that state the Cr–Cr pairs at 4.28 Å that are opposed in this order have a mean cosine of 0.00, and the Cr–Cr pairs at 6.06 Å that are opposed in this order have a mean cosine of +0.33.", "In a classical Monte Carlo (UppASD) the cooled state orders at 14 K, against 42 K in mean field. Since that state isn't the collinear order that was calculated, neither of its temperatures is given as a value.", "The remaining notes are on the crystal's structure and ground state.", "The lowest calculated mixture of competing phases rests on the fitted energy of Cr, with which that metal's compounds are usually off by 0.1 eV for each of its atoms, and seldom by over 0.3. Alloys and other metal-rich compounds of Cr are left out in r²SCAN+U, and one of them might lower the mixture."]}, "run_times": {"this_property": ["r²SCAN+U single point, 11 runs (spin-polarised): from 16 s (48 atoms, 3×3×3 k-mesh) to 78 s (96 atoms, 18 k-points) on 16 vCPUs (AMD EPYC), summing to 8.1 min.", "r²SCAN+U single point (48 atoms, 3×3×3 k-mesh, spin-polarised): 29 s on 4 vCPUs (AMD EPYC).", "UppASD, classical Heisenberg Monte Carlo temperature scan with the model's ground state (6 spins and 114 couplings per cell, supercells of some thousands of spins): 38 s on 16 vCPUs (AMD EPYC).", "Together these used 2.4 vCPU-hours."]}}